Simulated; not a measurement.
{"formula": "CaBiO2I", "space_group": "Cmcm", "property": "elastic stiffness", "method": {"name": "r²SCAN, from the stresses under strains of about 1% with the atoms relaxed, at 0 K", "program": "dft", "known_error": "In our tests of r²SCAN on semiconductors and insulators without moments, the bulk modulus was typically 6% from the measured one (167 crystals), and the shear modulus 4%, mostly too high (57)."}, "notes": ["The constants are the independent ones, in Voigt's notation, with x along a and y in the plane of a and b.", "The first three moduli are a polycrystal's, as Hill's means of Reuss's and Voigt's bounds, and they give the sound speeds and the Debye temperature. The hydrostatic bulk modulus is a single crystal's, in the limit of zero pressure. The minimum conductivity is Cahill's estimate of what vibrations alone would carry in the same solid fully disordered, at high temperature, and isn't the crystal's.", "An elastically stable crystal can still have unstable vibrations.", "The values leave out spin–orbit coupling.", "The remaining notes are on the crystal's structure and ground state.", "With spin–orbit coupling a gap in r²SCAN is usually too narrow, so it needn't be nearer the real one than the gap without."], "caution": "Some of these results are doubtful; see the notes after them.", "structure": {"cell": {"a": 5.748, "b": 13.34, "c": 5.668}, "sites": [["Ca", "4c", 0, 0.0809, 0.25], ["Bi", "4c", 0, 0.4222, 0.25], ["O", "8e", 0.262, 0, 0], ["I", "4c", 0, 0.7568, 0.25]], "relaxed_in": "r²SCAN", "starting_structure": "a calculated one from the Alexandria database"}, "values": {"bulk_modulus_GPa": 45.1, "shear_modulus_GPa": 21.6, "young_modulus_GPa": 55.8, "poisson_ratio": 0.29, "elastically_stable": true, "elastic_constants_GPa": {"C11": 113, "C12": 19.0, "C13": 30.1, "C22": 52.2, "C23": 24.1, "C33": 131, "C44": 14.3, "C55": 28.0, "C66": 9.2}, "density_g_per_cm3": 6.23, "hydrostatic_bulk_modulus_GPa": 40.9, "bulk_modulus_bounds_GPa": [40.9, 49.2], "shear_modulus_bounds_GPa": [18.0, 25.2], "universal_anisotropy_index": 2.2, "bulk_over_shear_modulus": 2.09, "young_moduli_along_x_y_z_GPa": [103, 46.1, 116], "linear_compressibilities_along_x_y_z_per_TPa": [5.26, 15.6, 3.56], "longitudinal_sound_speed_km_per_s": 3.44, "transverse_sound_speed_km_per_s": 1.86, "mean_sound_speed_km_per_s": 2.08, "debye_temperature_K": 222, "minimum_lattice_thermal_conductivity_W_per_m_K": 0.51}, "ground_state": {"method": "r²SCAN", "program": "dft", "energy_above_hull_meV_per_atom": 0, "magnetic_order": "none"}, "notes_on_the_results": {"notes": ["The crystal is so anisotropic that its polycrystal's shear modulus, and what follows from that, is only a rough guide.", "The remaining notes are on the crystal's structure and ground state.", "An estimate puts this formula's other structure higher. It rests on a stored DFT result in the DFT code's r²SCAN+rVV10, shifted by a fit to the scale of the DFT code's r²SCAN. Only the shift depends on a structure that a learned potential relaxed.", "Without spin–orbit coupling, a wide gap in r²SCAN of an oxide of Bi is typically within about 10% of the measured edge of absorption."]}, "run_times": {"this_property": ["r²SCAN relaxation in a fixed cell for the elastic constants, 6 runs (10 atoms, 96 k-points): from 9 s (4 steps) to 34 s (5 steps) on 16 vCPUs (Intel Xeon), summing to 1.8 min.", "r²SCAN relaxation in a fixed cell for the elastic constants (10 atoms, 96 k-points, 1 step): 16 s on 4 vCPUs (Intel Xeon).", "Together these used 30 vCPU-minutes."]}}